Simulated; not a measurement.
{"formula": "ScNiCuSi2", "space_group": "I-4m2", "property": "electric field gradients and quadrupole couplings", "method": {"name": "r²SCAN", "program": "our DFT code", "known_error": "In our tests on 74 crystals, 83 quadrupole couplings of various elements lay typically 10% from the measured ones, and within 25% four times in five, though small ones can be far off."}, "notes": ["The gradients are for atoms at rest. Vzz is the tensor's principal value of largest size. A coupling is the size of eQVzz/h, for the isotope's tabulated quadrupole moment Q (Stone, IAEA, INDC(NDS)-0833, 2021).", "The gradient at Ni is less sure than the known error says. In our repeats of gradients over 0.3 × 10²¹ V/m² that passed our other checks, our DFT code's and VASP's sizes differed by over a quarter at 17 of 48 sites of Ni and 12 of 44 of Ir, against 4% of all others."], "caution": "Some of these results are doubtful; see the notes after them.", "structure": {"cell": {"a": 3.789, "c": 9.799}, "sites": [["Sc", "2a", 0, 0, 0], ["Ni", "2c", 0, 0.5, 0.25], ["Cu", "2d", 0, 0.5, 0.75], ["Si", "4e", 0, 0, 0.3829]], "relaxed_in": "r²SCAN", "starting_structure": "a calculated one from the Alexandria database"}, "values": {"sites": {"Sc": {"Vzz_1e21_V_per_m2": 0.78, "asymmetry": 0.0, "isotope": "45Sc", "quadrupole_coupling_size_MHz": 4.13, "highest_NQR_line_MHz": 0.885}, "Ni": {"Vzz_1e21_V_per_m2": 0.16, "asymmetry": 0.0, "isotope": "61Ni", "quadrupole_coupling_size_MHz": 0.629, "highest_NQR_line_MHz": 0.314}, "Cu": {"Vzz_1e21_V_per_m2": 0.84, "asymmetry": 0.0, "Vzz_axis": "along c", "isotope": "63Cu", "quadrupole_coupling_size_MHz": 4.47, "highest_NQR_line_MHz": 2.24}, "Si": {"Vzz_1e21_V_per_m2": -0.58, "asymmetry": 0.27}}}, "ground_state": {"method": "r²SCAN", "program": "our DFT code", "energy_above_hull_meV_per_atom": 3, "magnetic_order": "none"}, "notes_on_the_results": {"notes": ["By Löwdin's projections, Cu's d orbitals hold 9.68 electrons, and dxy + dx²−y² − (dxz + dyz)/2 − dz² is +0.01, with z along the axis of Vzz. These counts move charge from anions to cations, so they compare only between sites with like neighbours, and to about 0.03 electron. A positive imbalance makes Vzz more positive, but uneven p orbitals, which aren't counted, often outweigh it.", "At Sc, Ni and Si, a coarser mesh of k-points may change the gradient by up to a quarter, or by 0.04 × 10²¹ V/m² where it is small."]}, "run_times": {"this_property": ["Our DFT code, r²SCAN single point with electric field gradients, 2 runs (5 atoms): 29 s (3,087 k-points) and 37 s (5,400 k-points) on 4 vCPUs (AMD EPYC).", "Our DFT code, r²SCAN single point (5 atoms, 1,600 k-points): 24 s on 4 vCPUs (AMD EPYC).", "Together these used 6.0 vCPU-minutes."]}}